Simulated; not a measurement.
{"material": "amorphous Si₀.₉Zr₀.₁O₂ on GaAs", "family": "amorphous insulators on silicon, germanium and other cubic channels", "design": {"channel": "GaAs", "host": "Si", "guest": "Zr", "share": 0.1, "nitrogen": 0}, "what": "one cell of amorphous Si₀.₉Zr₀.₁O₂", "formula": "Zr4O76Si34", "method": "Quenched from the melt with the learned potential PET-MAD, which also gave the vibrations, and relaxed with its cell in r²SCAN (our DFT code). The gap with vibrations is from one snapshot, so its difference from the gap at rest is noisy. A gap is at Γ. It passes over one filled level for every 20 anions, and up to as many empty ones that are spread over fewer than ten atoms. The optical permittivity is from r²SCAN in VASP.", "check_against_measurements": {"summary": "This method failed its check, against internal photoemission from one group on 12 channels and photoemission from seven groups on silicon. Between channels, a change in the insulator's conduction edge over the channel's valence edge was 0.68 eV off (root mean square), where 0.5 was allowed and predicting no change gives 0.70. A change of insulator was 0.69 eV off for electrons, against 0.64, and 0.87 for holes, against 0.92. Without silica, both were about twice as far off as predicting no change. Against internal photoemission, the conduction edges of insulators other than silica lay 0.5 eV too low on silicon, on average, and 0.5 eV too high on germanium. Barriers for holes were 0.7 eV too high on average, and Al₂O₃'s and HfO₂'s on silicon 0.9 to 2.3 eV too high. Nine of the alloy channels weren't compared, SiGe among them. The channel's gap, which the barrier for electrons subtracts, is unchecked, as are the density, the permittivity and the bonds.", "properties": {}}, "caveats": ["By our own rule, a cell is partly crystallised if its cations' strongest Bragg peak is over half a perfect crystal's. Glassy ones have 0.15 to 0.4 of it, and some lie between.", "The hybrid's gaps of these glasses can miss those of real films by about 2 eV either way. Silica's is 9.9 eV against a measured 8.9 (Afanas'ev and Stesmans, 2000)."], "quench_ps": 13.8, "partly_crystallised": false, "density_g_cm3": 2.355, "optical_permittivity_zz": 2.193, "gap_ev": {"r2scan": 5.303, "hse06": 6.509, "dielectric_dependent_pbe0": 9.453, "dielectric_dependent_pbe0_with_vibrations": 9.007}, "cations": {"Si": {"anions_around": 4.029, "median_bond_angstrom": 1.623}, "Zr": {"anions_around": 6.25, "median_bond_angstrom": 2.151}}, "largest_force_left_ev_angstrom": 0.031, "structure_from_learned_potential": {"lattice_angstrom": [[12.104, 0.0, 0.0], [0.0, 12.104, 0.0], [0.0, 0.0, 12.104]], "sites_fractional": [["Si", 0.8454, 0.5918, 0.4022], ["O", 0.5953, 0.9707, 0.9318], ["O", 0.0139, 0.4264, 0.1427], ["O", 0.4807, 0.3291, 0.7413], ["O", 0.3645, 0.396, 0.5615], ["O", 0.7153, 0.9181, 0.4954], ["Si", 0.2252, 0.6871, 0.1304], ["Si", 0.6768, 0.3565, 0.1589], ["O", 0.1222, 0.4146, 0.8967], ["Zr", 0.0915, 0.2791, 0.0266], ["O", 0.3293, 0.4245, 0.9453], ["O", 0.813, 0.3001, 0.6316], ["Zr", 0.372, 0.1993, 0.0575], ["O", 0.49, 0.2621, 0.9559], ["O", 0.3601, 0.0916, 0.4073], ["O", 0.4069, 0.2325, 0.248], ["O", 0.7529, 0.8572, 0.0171], ["Zr", 0.1409, 0.0421, 0.0786], ["O", 0.5209, 0.2301, 0.4341], ["O", 0.5356, 0.0402, 0.5387], ["Si", 0.5275, 0.532, 0.1388], ["Si", 0.0016, 0.4832, 0.8612], ["O", 0.9233, 0.5498, 0.3], ["O", 0.2428, 0.5589, 0.099], ["Si", 0.7509, 0.1206, 0.1138], ["Si", 0.2511, 0.4283, 0.8369], ["O", 0.18, 0.6967, 0.2554], ["O", 0.1402, 0.9178, 0.9834], ["O", 0.7845, 0.7895, 0.8125], ["O", 0.3823, 0.1883, 0.6042], ["O", 0.3706, 0.591, 0.5866], ["O", 0.9294, 0.3056, 0.9962], ["O", 0.9193, 0.5086, 0.9675], ["O", 0.4111, 0.4112, 0.3685], ["Si", 0.0683, 0.2377, 0.4027], ["Si", 0.4805, 0.0195, 0.8819], ["O", 0.5582, 0.5879, 0.2552], ["O", 0.1371, 0.4928, 0.3056], ["O", 0.5028, 0.1214, 0.8003], ["Si", 0.1841, 0.6078, 0.3564], ["Si", 0.3063, 0.4474, 0.0766], ["O", 0.5707, 0.7518, 0.7898], ["Si", 0.9738, 0.1054, 0.2332], ["O", 0.8687, 0.163, 0.7917], ["O", 0.4284, 0.9294, 0.7997], ["O", 0.3411, 0.7552, 0.1334], ["Si", 0.4883, 0.3129, 0.3333], ["Si", 0.3012, 0.1572, 0.3058], ["O", 0.0223, 0.9914, 0.184], ["O", 0.0248, 0.1219, 0.9549], ["Si", 0.6391, 0.9201, 0.0472], ["Si", 0.8421, 0.8505, 0.9172], ["Si", 0.0302, 0.6016, 0.5519], ["Si", 0.3925, 0.504, 0.4785], ["O", 0.9096, 0.5361, 0.5102], ["Si", 0.4527, 0.7528, 0.0594], ["O", 0.6468, 0.925, 0.6972], ["O", 0.8063, 0.1095, 0.9951], ["Si", 0.766, 0.2063, 0.7139], ["Si", 0.7211, 0.7824, 0.4872], ["Si", 0.0742, 0.6983, 0.7368], ["O", 0.4213, 0.4496, 0.1429], ["Si", 0.3008, 0.6342, 0.6848], ["O", 0.0971, 0.8006, 0.8173], ["O", 0.667, 0.0182, 0.1346], ["O", 0.1384, 0.7197, 0.0352], ["O", 0.1961, 0.2248, 0.3577], ["O", 0.2713, 0.0904, 0.1919], ["O", 0.6775, 0.2322, 0.1131], ["O", 0.8928, 0.9655, 0.8718], ["O", 0.9812, 0.694, 0.6391], ["O", 0.5232, 0.5457, 0.4684], ["O", 0.5455, 0.8402, 0.1004], ["O", 0.0459, 0.6011, 0.8236], ["O", 0.8046, 0.4026, 0.1544], ["O", 0.5053, 0.6307, 0.0545], ["Si", 0.6799, 0.7992, 0.729], ["O", 0.9975, 0.3416, 0.3473], ["O", 0.4106, 0.7743, 0.937], ["Zr", 0.9576, 0.3752, 0.6048], ["O", 0.179, 0.682, 0.6552], ["O", 0.622, 0.7326, 0.4106], ["O", 0.2694, 0.3282, 0.7497], ["O", 0.7105, 0.7369, 0.6139], ["O", 0.6715, 0.2506, 0.8017], ["O", 0.2211, 0.1719, 0.9894], ["O", 0.0819, 0.4908, 0.6023], ["O", 0.3609, 0.7409, 0.7332], ["O", 0.8441, 0.1259, 0.2101], ["O", 0.6205, 0.4524, 0.0856], ["O", 0.7239, 0.542, 0.386], ["O", 0.2409, 0.3361, 0.1103], ["Si", 0.9018, 0.4156, 0.0639], ["Si", 0.4466, 0.7981, 0.8119], ["O", 0.0923, 0.6516, 0.4456], ["O", 0.2738, 0.5455, 0.7828], ["O", 0.8325, 0.724, 0.4299], ["O", 0.0015, 0.1277, 0.3618], ["Si", 0.0791, 0.8044, 0.951], ["O", 0.9476, 0.7869, 0.9694], ["Si", 0.0154, 0.4536, 0.2762], ["Si", 0.602, 0.602, 0.3811], ["Si", 0.9019, 0.0957, 0.9027], ["Si", 0.45, 0.1361, 0.5003], ["O", 0.4084, 0.0547, 0.9911], ["O", 0.0518, 0.2587, 0.5329], ["O", 0.6044, 0.3476, 0.2723], ["O", 0.7223, 0.1092, 0.6296], ["Si", 0.6553, 0.0014, 0.5878], ["O", 0.3038, 0.5798, 0.401], ["O", 0.0554, 0.1903, 0.1619], ["Si", 0.5394, 0.2467, 0.8296], ["Si", 0.3737, 0.3113, 0.6607], ["O", 0.9509, 0.4085, 0.7663]]}, "structure_after_r2scan": {"lattice_angstrom": [[11.843, 0.061, 0.222], [0.061, 12.706, -0.232], [0.222, -0.232, 11.891]], "sites_fractional": [["Si", 0.8496, 0.5924, 0.4007], ["O", 0.5863, 0.9641, 0.9311], ["O", 0.0162, 0.4166, 0.1445], ["O", 0.4894, 0.3092, 0.7372], ["O", 0.3767, 0.4011, 0.5754], ["O", 0.7121, 0.9083, 0.484], ["Si", 0.2264, 0.68, 0.134], ["Si", 0.6698, 0.3608, 0.1534], ["O", 0.1212, 0.4149, 0.8964], ["Zr", 0.092, 0.281, 0.0248], ["O", 0.3366, 0.4273, 0.9406], ["O", 0.8162, 0.2855, 0.6317], ["Zr", 0.37, 0.2009, 0.0573], ["O", 0.4896, 0.2537, 0.9528], ["O", 0.3643, 0.0934, 0.3971], ["O", 0.4041, 0.235, 0.2443], ["O", 0.7541, 0.8783, 0.0263], ["Zr", 0.1384, 0.0501, 0.0679], ["O", 0.5234, 0.2294, 0.4253], ["O", 0.5411, 0.0465, 0.5295], ["Si", 0.5308, 0.542, 0.1302], ["Si", 0.0007, 0.4831, 0.8658], ["O", 0.9347, 0.547, 0.2997], ["O", 0.2273, 0.5589, 0.0839], ["Si", 0.7401, 0.1309, 0.1082], ["Si", 0.2535, 0.4275, 0.8362], ["O", 0.1835, 0.6832, 0.2642], ["O", 0.1406, 0.9194, 0.9842], ["O", 0.783, 0.8065, 0.8162], ["O", 0.3796, 0.1923, 0.5944], ["O", 0.3887, 0.5889, 0.5939], ["O", 0.9286, 0.3083, 0.992], ["O", 0.9177, 0.5057, 0.9786], ["O", 0.3974, 0.402, 0.3753], ["Si", 0.0641, 0.2442, 0.4061], ["Si", 0.4724, 0.0143, 0.8799], ["O", 0.5635, 0.5939, 0.2495], ["O", 0.1491, 0.4866, 0.3028], ["O", 0.4991, 0.1088, 0.7967], ["Si", 0.1878, 0.598, 0.3619], ["Si", 0.3033, 0.4537, 0.073], ["O", 0.5694, 0.7629, 0.7865], ["Si", 0.9645, 0.1208, 0.2299], ["O", 0.8795, 0.1478, 0.7808], ["O", 0.4161, 0.9241, 0.8014], ["O", 0.3498, 0.7345, 0.143], ["Si", 0.4828, 0.3124, 0.3333], ["Si", 0.3004, 0.1586, 0.3029], ["O", 0.0148, 0.0103, 0.1781], ["O", 0.0255, 0.1236, 0.9519], ["Si", 0.6309, 0.9308, 0.052], ["Si", 0.8451, 0.8614, 0.9223], ["Si", 0.0242, 0.5941, 0.5587], ["Si", 0.3962, 0.4984, 0.4843], ["O", 0.9002, 0.5405, 0.5149], ["Si", 0.4628, 0.753, 0.0659], ["O", 0.644, 0.9294, 0.6914], ["O", 0.8008, 0.112, 0.9874], ["Si", 0.7751, 0.1887, 0.7062], ["Si", 0.7217, 0.7788, 0.4835], ["Si", 0.0767, 0.687, 0.7466], ["O", 0.4138, 0.4776, 0.1431], ["Si", 0.3065, 0.6269, 0.692], ["O", 0.1062, 0.786, 0.8262], ["O", 0.6492, 0.0372, 0.1309], ["O", 0.141, 0.7335, 0.0505], ["O", 0.1949, 0.2258, 0.3608], ["O", 0.2671, 0.0977, 0.1866], ["O", 0.671, 0.2412, 0.1041], ["O", 0.9042, 0.9656, 0.8743], ["O", 0.979, 0.6833, 0.6536], ["O", 0.5292, 0.5297, 0.4572], ["O", 0.5459, 0.8464, 0.1104], ["O", 0.0468, 0.5959, 0.8338], ["O", 0.7993, 0.4028, 0.1595], ["O", 0.5271, 0.6396, 0.0474], ["Si", 0.6813, 0.8122, 0.729], ["O", 0.0001, 0.3503, 0.3578], ["O", 0.4141, 0.7852, 0.9494], ["Zr", 0.9481, 0.3788, 0.6043], ["O", 0.1821, 0.6663, 0.6577], ["O", 0.6177, 0.7224, 0.4191], ["O", 0.2715, 0.3262, 0.751], ["O", 0.7199, 0.7466, 0.6144], ["O", 0.6761, 0.2259, 0.7996], ["O", 0.2211, 0.1771, 0.9846], ["O", 0.0768, 0.4863, 0.5994], ["O", 0.3548, 0.7302, 0.7525], ["O", 0.8321, 0.139, 0.2064], ["O", 0.6166, 0.4508, 0.078], ["O", 0.7291, 0.544, 0.3764], ["O", 0.2448, 0.3429, 0.1054], ["Si", 0.9008, 0.4129, 0.0675], ["Si", 0.441, 0.8003, 0.8183], ["O", 0.0878, 0.6409, 0.4505], ["O", 0.2749, 0.5376, 0.7819], ["O", 0.8356, 0.72, 0.4229], ["O", 0.9887, 0.1457, 0.3612], ["Si", 0.0829, 0.807, 0.961], ["O", 0.9467, 0.7956, 0.976], ["Si", 0.0241, 0.45, 0.2789], ["Si", 0.6042, 0.5988, 0.3776], ["Si", 0.9051, 0.092, 0.8974], ["Si", 0.4544, 0.1372, 0.4905], ["O", 0.3991, 0.0566, 0.9914], ["O", 0.0493, 0.2643, 0.5398], ["O", 0.5961, 0.3556, 0.27], ["O", 0.7355, 0.0958, 0.6165], ["Si", 0.6579, 0.9973, 0.5783], ["O", 0.3051, 0.5738, 0.4147], ["O", 0.0509, 0.1999, 0.1605], ["Si", 0.5409, 0.2283, 0.8243], ["Si", 0.3793, 0.3081, 0.6594], ["O", 0.9427, 0.4157, 0.7688]]}, "run_times": ["r²SCAN and HSE06 on the channel's crystal in our DFT code (8 atoms): 46 s on 16 vCPUs (Intel Xeon).", "melt, quench and vibrations of the glass with PET-MAD, 6 runs (114 atoms): 2,374 to 2,482 s each on 4 vCPUs (AMD EPYC).", "r²SCAN relaxation of the glass in our DFT code, 6 runs (114 atoms): 124 to 277 s each on 16 vCPUs (AMD EPYC, Intel Xeon).", "levels of the glass in our DFT code, once with HSE06 and twice with dielectric-dependent PBE0, 6 runs (114 atoms): 188 to 464 s each on 16 vCPUs (AMD EPYC, Intel Xeon).", "melt and quench of the insulator on the channel with PET-MAD, 10 runs (244 atoms): 585 to 1,295 s each on 16 vCPUs (AMD EPYC, Intel Xeon).", "r²SCAN relaxation of the stack in our DFT code, 10 runs (244 atoms): 261 to 763 s each on 16 vCPUs (AMD EPYC, Intel Xeon)."]}